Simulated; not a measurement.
{"formula": "Sb2S3", "space_group": "P2_1/m", "property": "a calculation that gave no result", "of": {"calculation": "band gap's change with temperature"}, "method": {"name": "the non-adiabatic theory of Allen, Heine and Cardona, with r²SCAN's electrons and harmonic phonons from displaced atoms in a supercell", "program": "VASP 6.6.1, and our DFT code for the ground state and the response to a field"}, "notes": ["The remaining notes are on the crystal's structure and ground state.", "Without spin–orbit coupling, a narrow gap in r²SCAN+rVV10 of a compound of Sb, Te, Hg or Tl can be too wide as well as too narrow."], "caution": "The crystal's structure or ground state is in some doubt; see the notes after the results.", "structure": {"cell": {"a": 7.884, "b": 3.828, "c": 8.368, "beta": 93.94}, "sites": [["Sb", "2e", 0.0416, 0.25, 0.199], ["Sb", "2e", 0.597, 0.25, 0.3232], ["S", "2e", 0.1519, 0.25, 0.6528], ["S", "2e", 0.6405, 0.25, 0.6173], ["S", "2e", 0.8145, 0.25, 0.975]], "relaxed_in": "r²SCAN+rVV10", "starting_structure": "a calculated one from the Alexandria database"}, "ground_state": {"method": "r²SCAN+rVV10", "program": "our DFT code", "energy_above_hull_meV_per_atom": 56, "magnetic_order": "none"}, "notes_on_the_results": {"notes": ["In r²SCAN it has an imaginary phonon, of 8i meV, away from Γ, so there are no harmonic vibrations to average over. That phonon's wave vector is (0, 0, 0.5), in the reciprocal axes of the cell that is given.", "The vibrations are calculated without rVV10, in the cell that was relaxed with it, so this may come from the calculation and not from the crystal.", "The remaining notes are on the crystal's structure and ground state.", "The crystal lies 56 meV per atom above another structure of this formula, one from the Materials Project in space group Pnma, whose strongest bonds, judged by their lengths, form chains."]}, "run_times": {"this_calculation": ["Our DFT code, r²SCAN single point (10 atoms, 90 k-points): 9 s on 4 vCPUs (AMD EPYC).", "Our DFT code, r²SCAN DFPT permittivity and Born charges with their ground state (10 atoms, 90 k-points, 432-point k-mesh for the density and further k-points of its own for the field's response): 63 s on 16 vCPUs (AMD EPYC).", "The learned potential PET-OMAD, relaxation, and quasi-harmonic phonons in supercells (10-atom unit cell): 1.7 min on 4 vCPUs (AMD EPYC).", "The learned potential PET-MAD, relaxation, and quasi-harmonic phonons in supercells (10-atom unit cell): 2.0 min on 4 vCPUs (AMD EPYC)."]}}